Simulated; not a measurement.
{"formula": "Mg2GaCr3S8", "space_group": "R-3m", "property": "effective masses", "method": {"name": "r²SCAN without spin–orbit coupling or phonons, as the bare bands' conductivity masses, averaged over each edge's carriers at 300 K", "program": "The DFT code and BoltzTraP2 26.3.1", "known_error": "We have no test on magnets or on bands as narrow as its holes', whose masses depend strongly on the functional, and whose real carriers often hop as small polarons."}, "notes": ["A carrier's mass is the harmonic mean over directions.", "The distance to the next band is the least at one k-point, among the states within 0.1 eV of the edge.", "The moments are held in their order, which a real crystal may have lost at 300 K. Another order, even of nearly the same energy, can halve or double a heavy mass.", "The remaining notes are on the crystal's structure and ground state.", "r²SCAN can choose the wrong magnetic order, or give one to a crystal that really has none."], "caution": "The crystal's structure or ground state is in some doubt; see the notes after the results.", "structure": {"cell": {"a": 7.217, "c": 17.694}, "sites": [["Mg", "6c", 0, 0, 0.3756], ["Ga", "3a", 0, 0, 0], ["Cr", "9d", 0.5, 0, 0.5], ["S", "6c", 0, 0, 0.2378], ["S", "18h", 0.151, 0.849, 0.0887]], "relaxed_in": "r²SCAN", "starting_structure": "a calculated one from the Materials Project"}, "values": {"electron_mass_mₑ": 0.46, "electron_masses_by_direction_mₑ": {"in the ab plane": 0.48, "along c": 0.42}, "electron_density_of_states_mass_mₑ": 0.44, "effective_density_of_conduction_states_at_300_K_per_cm3": 7.3e+18, "distance_to_the_next_conduction_band_of_its_spin_eV": 0.57, "hole_mass_mₑ": 7.7, "hole_masses_by_direction_mₑ": {"in the ab plane": 7.2, "along c": 8.8}, "hole_density_of_states_mass_mₑ": 15, "effective_density_of_valence_states_at_300_K_per_cm3": 1.5e+21, "distance_to_the_next_valence_band_of_its_spin_eV": 0.0}, "ground_state": {"method": "r²SCAN", "program": "dft", "energy_above_hull_meV_per_atom": 28, "magnetic_order": "antiferromagnetic"}, "notes_on_the_results": {"notes": ["The magnetic cell is twice as large as the crystal's primitive cell. That folds the bands, so the next band can be the same one, brought from another wavevector.", "The remaining notes are on the crystal's structure and ground state.", "Without a U, the gap in r²SCAN of a compound with moments on an open d shell can be several times too narrow."]}, "run_times": {"this_property": ["r²SCAN single point with band energies, 7 runs (28 atoms, 98 k-points, spin-polarised): from 19 s (bands at 1 k-point) to 2.5 min (bands at 320 k-points) on 16 vCPUs (AMD EPYC), summing to 9.1 min.", "BoltzTraP2, band interpolation and Boltzmann transport (28 atoms, 20 bands, 400 irreducible k-points): 10 s on 4 vCPUs (Intel Xeon).", "Together these used 2.4 vCPU-hours."]}}